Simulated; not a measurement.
{"formula": "C6H6CdN4", "space_group": "P-1", "property": "orbital make-up of the electronic states", "method": {"name": "r²SCAN+rVV10, with Löwdin's projections of the states", "program": "our DFT code", "known_error": "In our tests on 61 crystals, our DFT code and VASP agreed within 0.05 eV on a centre and 1 point on a share nine times in ten, but another choice of orbitals often changes a share by 10 to 60% of itself, and typically moves a centre by 0.1 eV, or by 0.3 for an early metal's d and 0.7 for a metal's p."}, "notes": ["Our DFT code projects the states on free atoms' orbitals, made orthogonal by Löwdin's method, and our own script averages over energy, so counts and shares are approximate.", "A shell's centre is the mean energy of the middle 80% of its filled states, over all its element's atoms, and its marks are the means around their 10% and 90% points. Its count includes its share of the bonds, so a formally empty shell has one too.", "What a shell has below the lowest energy that is counted, as in the 2s bands of N, O and F, is left out, so its count can be short.", "In our tests against measurement (in arXiv:1505.05245 and arXiv:2007.11150), r²SCAN put the d states of Zn and Cd 1.6 to 3.2 eV too high.", "Energies are from the valence-band top, and states are counted down to −12 eV, or −17 for Cd 4d. A shell may have gaps between its marks, so its centre is a mean and needn't be a level. Weight in a distant band can pull a mark far out, and the centre too.", "The shares of the highest filled and the lowest empty state are means over any states that are degenerate with them. Those within 0.3 eV can differ, since a flatter band nearby can outweigh that state.", "The rest of the states lies in shells that aren't named, such as most elements' outer s, or in no orbital, as between the atoms. Most metals' empty p shells aren't projected on, so their neighbours' counts and shares take in part of that weight.", "The remaining notes are on the crystal's structure and ground state.", "The gap in r²SCAN+rVV10 is typically 20 to 30% too narrow, by our tests."], "caution": "The crystal's structure or ground state is in some doubt; see the notes after the results.", "values": {"filled_shells": {"Cd 4d": {"electrons_per_atom": 9.9, "centre_eV": -6.76, "lower_mark_eV": -7.8, "upper_mark_eV": -4.5}, "C 2p": {"electrons_per_atom": 2.7, "centre_eV": -4.23, "lower_mark_eV": -8.5, "upper_mark_eV": -0.8}, "N 2p": {"electrons_per_atom": 3.5, "centre_eV": -3.64, "lower_mark_eV": -7.8, "upper_mark_eV": -1.3}, "H 1s": {"electrons_per_atom": 0.7, "centre_eV": -5.75, "lower_mark_eV": -9.2, "upper_mark_eV": -3.5}}, "shares_within_0.3_eV_of_the_valence_band_top_percent": {"C 2p": 91, "N 2p": 7, "the rest": 1}, "shares_within_0.3_eV_of_the_conduction_band_bottom_percent": {"C 2p": 47, "N 2p": 31, "H 1s": 2, "Cd 4d": 1, "the rest": 19}, "shares_of_the_highest_filled_state_percent": {"C 2p": 90, "N 2p": 8, "the rest": 1}, "shares_of_the_lowest_empty_state_percent": {"C 2p": 46, "N 2p": 29, "H 1s": 1, "Cd 4d": 1, "the rest": 23}}, "structure": {"cell": {"a": 8.02, "b": 8.535, "c": 13.694, "alpha": 88.8, "beta": 77.57, "gamma": 63.37}, "sites": [["Cd", "1a", 0, 0, 0], ["Cd", "1h", 0.5, 0.5, 0.5], ["Cd", "2i", 0.2652, 0.1163, 0.2987], ["C", "2i", 0.0343, 0.6831, 0.6304], ["C", "2i", 0.1129, 0.0418, 0.7561], ["C", "2i", 0.1913, 0.1979, 0.8407], ["C", "2i", 0.1679, 0.1426, 0.5849], ["C", "2i", 0.2148, 0.2427, 0.7439], ["C", "2i", 0.2338, 0.5739, 0.9109], ["C", "2i", 0.2584, 0.0817, 0.1408], ["C", "2i", 0.2664, 0.5398, 0.1779], ["C", "2i", 0.3223, 0.8635, 0.3653], ["C", "2i", 0.4348, 0.2297, 0.3463], ["C", "2i", 0.4138, 0.4579, 0.8593], ["C", "2i", 0.4206, 0.6886, 0.9223], ["N", "2i", 0.1264, 0.0733, 0.8474], ["N", "2i", 0.1642, 0.1421, 0.6913], ["N", "2i", 0.188, 0.5804, 0.591], ["N", "2i", 0.2179, 0.0637, 0.0669], ["N", "2i", 0.2401, 0.7173, 0.9502], ["N", "2i", 0.3675, 0.7309, 0.4014], ["N", "2i", 0.4889, 0.3065, 0.389], ["N", "2i", 0.4698, 0.4668, 0.1327], ["H", "2i", 0.0718, 0.9463, 0.7335], ["H", "2i", 0.0563, 0.2664, 0.5691], ["H", "2i", 0.101, 0.5656, 0.9208], ["H", "2i", 0.1446, 0.0337, 0.5627], ["H", "2i", 0.217, 0.2449, 0.9056], ["H", "2i", 0.1907, 0.6669, 0.15], ["H", "2i", 0.2595, 0.3353, 0.7078], ["H", "2i", 0.2142, 0.4505, 0.1569], ["H", "2i", 0.2428, 0.5539, 0.2594], ["H", "2i", 0.3074, 0.1258, 0.5426], ["H", "2i", 0.4701, 0.3322, 0.8178], ["H", "2i", 0.4755, 0.7767, 0.9396]], "relaxed_in": "r²SCAN+rVV10", "starting_structure": "a measured one from the Crystallography Open Database"}, "ground_state": {"method": "r²SCAN+rVV10", "program": "our DFT code", "energy_above_hull_meV_per_atom": 231, "magnetic_order": "none"}, "notes_on_the_results": {"notes": ["The remaining notes are on the crystal's structure and ground state.", "Its volume ends 7% smaller than in the measured structure from which it began."]}, "run_times": {"this_property": ["Our DFT code, r²SCAN+rVV10 single point with density of states (68 atoms, 48 k-points, 320-point k-mesh for the density of states): 6.5 min on 16 vCPUs (AMD EPYC)."]}}